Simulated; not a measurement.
{"material": "amorphous SiO₂/largely crystalline HfO₂ with an oxide layer of 75% Po and 25% Dy", "family": "dipole layers between amorphous silica and largely crystalline hafnia", "design": {"dopant": "Dy", "codopant": "Po", "share": 75}, "added_cations_1e14_per_cm2": {"Dy": 1.81, "Po": 5.44}, "method": "Learned potentials made this structure. NEP89 quenched the two films, and PET-MAD relaxed them, and then, with every mass set to 25 u, melted the middle of the stack at 5000 K, held it at 3200 K for 4.5 ps, cooled it to 1400 K in 9 ps and then to 100 K, and relaxed it. r²SCAN in our DFT code at 500 eV (PAW, Γ point, dipole correction) then relaxed it for up to 12 steps, towards 0.12 eV/Å. Atoms tagged 0 stayed where the potentials put them, and those tagged 2 moved as one body. The undoped stacks' and crystalline oxides' values were calculated beforehand in our DFT code, with the same PAW files. A threshold shift is the vacuum step of a blank, which is the same stack with a layer of HfO₂, less this stack's. The learned potential is poor for open 4f shells, so it melted Y in place of Dy, and only the DFT relaxation tells the two apart. There Dy is trivalent, with its 4f electrons held in the core, so their levels are left out of the gap.", "check_against_measurements": "This method missed its check: for six elements, differences between mean shifts were 0.32 V off, where 0.25 was allowed and predicting no change gives 0.44. That supports a large change's direction, and not its size. The other quantities are unchecked. Measured with Dy alone, in other stacks: about −0.25 V from a 1 nm cap, of which an unknown share reached the interface (Van Elshocht et al., Journal of Vacuum Science and Technology B 27, 209, 2009). No measured shift was compared for Po.", "limits": "There is no silicon channel, gate metal or fixed charge, and the layer was put at the interface by hand. The potentials have no explicit long-range electrostatics. PET-MAD's energies favour large dipoles more than r²SCAN's do, so it probably exaggerates differences between layers. The slab's free faces can set its gap. The melt's height is fixed by an assumed volume for each oxide, which the added thickness mostly repeats.", "note": "This is one small glass. Its step scatters from glass to glass by 0.6 to 1.2 V, depending on the layer, so only the mean of many is a prediction. A state's shares are as our DFT code divides it among the atoms, and another division would give other shares.", "caution": "Some of these results are doubtful; see the notes after them.", "zero_of_the_shifts": "The blank only adds HfO₂ to HfO₂, which should shift nothing, yet its vacuum step lies 0.26 ± 0.05 V from that of the stack with no layer, for an unknown cause. So the zero of these shifts is unsure by about that much, and those from the blank were mostly more negative than the measured ones.", "threshold_shift_of_all_cells_V": {"mean": -0.756, "standard_error": 0.068, "cells": 127, "mean_from_the_stack_with_no_layer": -0.495}, "r2SCAN": {"vacuum_step_hafnia_less_silica_eV": -0.366, "slab_gap_eV": 2.683, "highest_filled_state_shares": {"O": 0.85, "Si": 0.0, "Hf": 0.04, "Dy": 0.0, "Po": 0.11}, "lowest_empty_state_shares": {"O": 0.46, "Si": 0.03, "Hf": 0.0, "Dy": 0.0, "Po": 0.51}, "threshold_shift_V": -1.252, "largest_force_left_eV_per_angstrom": 0.037, "dopants": {"Dy": {"effective_coordination_number": 7.38, "oxygen_bond_angstrom": 2.369, "share_of_its_oxygens_on_Si": 0.2, "share_of_its_oxygens_on_Hf": 0.67}, "Po": {"effective_coordination_number": 4.17, "oxygen_bond_angstrom": 2.097, "share_of_its_oxygens_on_Si": 0.26, "share_of_its_oxygens_on_Hf": 0.65}}, "Si_O_Si_bridges": 43, "oxygens_on_one_Si": 10, "O_O_bonds": 0}, "structure_from_the_learned_potentials": {"cell_angstrom": [10.5, 10.5, 29.0], "elements": "O O O O Si O Si O O O O O Si O O Si Si Si O Si Si O O O Si O Si O O Si O O O Si O O O O O Si Si O O Si O O O O O Si Si O O O O O O Si Si O Si O O O Si Si O O Si O O Si O O Hf Hf O O O O O O O O O Hf Hf O Hf O Hf Hf Hf Hf O O Hf O Hf O O O O O O O O Hf Hf O Hf Hf Hf O O O Hf O O O O O O Hf O Hf O O O O O O Hf Hf O O O Hf O O O O Hf Hf O Dy O O O O Po O Po Po O O O O Po O Po O O Po Dy O O", "tags": "10110000110111101011100100001110110111110001000101110100000011100101001011211212112221121211122221221211121222221122222121121111121221211112221211111111111111111111111", "positions_angstrom": [[2.999, 8.416, 9.825], [8.443, 6.073, 7.602], [3.602, 5.762, 12.415], [4.383, 2.207, 15.648], [9.724, 2.888, 8.083], [2.887, 0.908, 7.788], [4.263, 3.494, 6.755], [10.034, 6.24, 5.592], [0.569, 9.114, 10.02], [0.995, 2.049, 12.024], [4.219, 4.968, 6.089], [9.257, 3.356, 11.612], [3.674, 1.746, 8.984], [4.894, 6.796, 10.37], [2.404, 0.259, 18.172], [7.697, 0.242, 5.613], [0.194, 3.392, 12.432], [8.454, 5.959, 5.969], [7.126, 1.872, 10.864], [2.122, 5.882, 11.672], [3.019, 2.358, 14.722], [3.634, 6.554, 7.95], [2.22, 6.694, 5.786], [1.65, 7.466, 11.905], [1.938, 1.7, 6.701], [7.77, 4.581, 5.378], [6.352, 8.117, 5.872], [4.83, 7.526, 5.728], [9.088, 6.312, 10.23], [6.15, 0.665, 10.379], [7.673, 4.188, 9.608], [3.028, 2.708, 5.999], [8.902, 8.762, 8.716], [8.752, 5.319, 9.024], [8.655, 2.882, 6.896], [9.179, 1.996, 9.321], [4.634, 8.101, 12.793], [2.134, 5.906, 16.804], [2.987, 1.767, 10.451], [8.306, 2.876, 10.392], [7.491, 9.409, 8.256], [9.236, 10.458, 5.169], [0.541, 7.594, 7.687], [2.392, 1.254, 11.89], [6.641, 9.567, 5.14], [3.904, 3.24, 8.348], [10.012, 4.357, 8.718], [6.898, 9.881, 9.702], [6.643, 8.289, 7.455], [3.515, 6.899, 9.496], [4.902, 6.694, 12.025], [5.353, 0.218, 11.712], [7.672, 0.173, 7.247], [7.198, 0.031, 14.918], [0.144, 10.117, 7.454], [0.609, 8.67, 5.286], [5.844, 3.1, 6.584], [0.024, 8.908, 8.535], [0.727, 7.261, 6.086], [7.322, 1.73, 5.061], [1.872, 8.786, 10.947], [1.048, 4.746, 12.046], [2.444, 5.823, 10.081], [1.306, 0.767, 5.529], [0.179, 10.134, 5.824], [5.451, 3.254, 16.374], [0.671, 2.4, 7.502], [9.243, 7.47, 12.833], [3.73, 6.478, 6.353], [7.495, 7.1, 5.326], [5.139, 1.108, 9.213], [7.357, 3.101, 5.967], [2.192, 5.565, 19.575], [0.065, 3.428, 18.235], [7.323, 7.083, 23.511], [1.238, 3.681, 19.788], [4.888, 5.17, 19.936], [8.471, 1.833, 23.939], [4.883, 4.758, 16.566], [8.797, 3.584, 22.126], [7.368, 8.798, 19.976], [10.263, 5.313, 20.298], [3.221, 5.33, 23.937], [0.824, 3.58, 21.933], [0.784, 8.832, 23.892], [1.096, 0.123, 19.855], [8.981, 1.828, 18.604], [8.472, 8.831, 23.939], [6.373, 3.534, 19.783], [6.072, 3.585, 21.926], [3.648, 9.003, 18.369], [3.698, 1.758, 18.651], [0.912, 7.11, 19.86], [7.324, 3.583, 23.513], [3.227, 8.837, 23.936], [6.031, 8.834, 23.88], [4.663, 8.835, 22.406], [7.304, 9.043, 12.994], [9.915, 8.834, 22.417], [3.226, 1.834, 23.935], [7.374, 5.385, 19.98], [3.543, 3.583, 22.118], [10.201, 1.806, 20.284], [9.154, 9.23, 16.519], [10.152, 8.902, 20.307], [3.547, 7.084, 22.126], [10.329, 0.095, 18.339], [4.662, 1.835, 22.406], [7.326, 0.082, 23.512], [0.782, 1.835, 23.894], [9.914, 1.834, 22.418], [2.076, 3.582, 23.516], [6.365, 0.081, 19.804], [7.582, 7.164, 18.15], [8.796, 7.086, 22.121], [6.026, 5.334, 23.883], [2.076, 7.083, 23.517], [6.073, 7.082, 21.924], [0.825, 7.086, 21.932], [4.909, 1.853, 20.289], [3.546, 0.086, 22.119], [2.244, 1.875, 20.118], [4.948, 0.043, 18.297], [2.081, 0.083, 23.518], [2.175, 8.728, 19.714], [6.166, 7.113, 19.715], [9.452, 1.802, 16.469], [7.853, 3.532, 18.344], [7.469, 1.838, 20.136], [0.779, 5.338, 23.884], [10.287, 7.324, 18.269], [8.469, 5.336, 23.936], [4.66, 5.333, 22.408], [3.69, 5.371, 18.06], [6.03, 1.836, 23.88], [4.862, 8.826, 20.254], [2.758, 3.497, 18.172], [8.894, 8.941, 14.592], [5.429, 2.786, 17.987], [8.799, 0.083, 22.126], [0.825, 0.082, 21.937], [6.074, 0.082, 21.926], [8.873, 8.893, 18.476], [9.91, 5.336, 22.412], [6.46, 6.232, 12.311], [0.856, 3.833, 16.02], [9.818, 0.248, 14.31], [8.086, 7.167, 15.266], [0.442, 5.852, 14.735], [2.201, 10.126, 11.791], [8.838, 5.426, 18.339], [2.596, 8.689, 16.596], [2.028, 7.207, 15.172], [8.41, 1.789, 14.752], [0.532, 8.563, 14.876], [3.267, 1.559, 13.25], [9.179, 4.752, 16.236], [4.641, 7.215, 18.214], [5.568, 9.862, 13.567], [10.262, 3.376, 13.988], [7.855, 7.574, 11.397], [1.827, 1.645, 15.578], [7.781, 0.18, 18.335], [8.909, 5.596, 14.403], [0.7, 10.402, 16.253], [2.56, 3.869, 14.603], [6.841, 3.108, 15.614]]}, "structure_after_r2SCAN": {"cell_angstrom": [10.5, 10.5, 29.0], "elements": "O O O O Si O Si O O O O O Si O O Si Si Si O Si Si O O O Si O Si O O Si O O O Si O O O O O Si Si O O Si O O O O O Si Si O O O O O O Si Si O Si O O O Si Si O O Si O O Si O O Hf Hf O O O O O O O O O Hf Hf O Hf O Hf Hf Hf Hf O O Hf O Hf O O O O O O O O Hf Hf O Hf Hf Hf O O O Hf O O O O O O Hf O Hf O O O O O O Hf Hf O O O Hf O O O O Hf Hf O Dy O O O O Po O Po Po O O O O Po O Po O O Po Dy O O", "tags": "10110000110111101011100100001110110111110001000101110100000011100101001011211212112221121211122221221211121222221122222121121111121221211112221211111111111111111111111", "positions_angstrom": [[2.956, 8.391, 9.829], [8.443, 6.073, 7.602], [3.503, 5.649, 12.356], [4.086, 2.248, 15.554], [9.724, 2.888, 8.083], [2.887, 0.908, 7.788], [4.263, 3.494, 6.755], [10.034, 6.24, 5.592], [0.535, 9.1, 10.024], [0.863, 2.019, 11.916], [4.219, 4.968, 6.089], [9.137, 3.362, 11.532], [3.654, 1.749, 8.973], [4.828, 6.741, 10.367], [2.047, 0.333, 17.9], [7.697, 0.242, 5.613], [0.072, 3.364, 12.351], [8.454, 5.959, 5.969], [7.073, 1.824, 10.832], [2.031, 5.816, 11.618], [2.762, 2.402, 14.588], [3.634, 6.554, 7.95], [2.22, 6.694, 5.786], [1.585, 7.412, 11.879], [1.938, 1.7, 6.701], [7.77, 4.581, 5.378], [6.352, 8.117, 5.872], [4.83, 7.526, 5.728], [8.922, 6.256, 10.233], [6.075, 0.639, 10.351], [7.613, 4.111, 9.483], [3.028, 2.708, 5.999], [8.896, 8.764, 8.717], [8.707, 5.276, 9.002], [8.655, 2.882, 6.896], [9.161, 1.964, 9.288], [4.477, 8.012, 12.773], [1.813, 6.004, 16.574], [2.921, 1.746, 10.408], [8.229, 2.826, 10.318], [7.491, 9.409, 8.256], [9.236, 10.458, 5.169], [0.541, 7.594, 7.687], [2.272, 1.235, 11.82], [6.641, 9.567, 5.14], [3.904, 3.24, 8.348], [10.012, 4.357, 8.718], [6.851, 9.861, 9.686], [6.643, 8.289, 7.455], [3.461, 6.874, 9.49], [4.795, 6.611, 12.027], [5.193, 0.234, 11.633], [7.672, 0.173, 7.247], [6.892, 0.135, 14.686], [0.144, 10.117, 7.454], [0.609, 8.67, 5.286], [5.844, 3.1, 6.584], [0.024, 8.908, 8.535], [0.727, 7.261, 6.086], [7.322, 1.73, 5.061], [1.825, 8.748, 10.949], [0.923, 4.703, 11.928], [2.364, 5.805, 10.027], [1.306, 0.767, 5.529], [0.179, 10.134, 5.824], [5.168, 3.37, 16.15], [0.671, 2.4, 7.502], [9.084, 7.556, 12.615], [3.73, 6.478, 6.353], [7.495, 7.1, 5.326], [5.117, 1.106, 9.156], [7.357, 3.101, 5.967], [1.829, 5.639, 19.314], [-0.301, 3.537, 17.986], [6.919, 7.172, 23.218], [0.875, 3.762, 19.526], [4.512, 5.235, 19.648], [8.067, 1.922, 23.646], [4.572, 4.868, 16.292], [8.393, 3.673, 21.833], [7.005, 8.903, 19.736], [9.858, 5.41, 19.983], [2.816, 5.418, 23.644], [0.419, 3.669, 21.64], [0.38, 8.921, 23.599], [0.742, 0.213, 19.588], [8.612, 1.903, 18.345], [8.068, 8.92, 23.646], [6.037, 3.628, 19.537], [5.667, 3.674, 21.634], [3.314, 9.096, 18.12], [3.341, 1.855, 18.332], [0.557, 7.201, 19.578], [6.919, 3.672, 23.22], [2.822, 8.925, 23.643], [5.626, 8.923, 23.588], [4.258, 8.924, 22.113], [7.056, 9.063, 12.791], [9.51, 8.922, 22.124], [2.822, 1.922, 23.642], [7.011, 5.493, 19.722], [3.138, 3.672, 21.825], [9.841, 1.895, 19.999], [8.856, 9.332, 16.26], [9.774, 8.973, 20.012], [3.143, 7.173, 21.833], [9.973, 0.174, 18.085], [4.258, 1.924, 22.113], [6.922, 0.171, 23.22], [0.378, 1.924, 23.601], [9.51, 1.923, 22.125], [1.672, 3.671, 23.223], [5.986, 0.178, 19.526], [7.225, 7.278, 17.888], [8.391, 7.175, 21.828], [5.622, 5.423, 23.59], [1.672, 7.172, 23.224], [5.669, 7.171, 21.632], [0.421, 7.175, 21.639], [4.531, 1.932, 19.988], [3.142, 0.175, 21.826], [1.888, 1.97, 19.805], [4.594, 0.145, 17.988], [1.676, 0.172, 23.225], [1.807, 8.81, 19.43], [5.829, 7.218, 19.437], [9.137, 1.836, 16.239], [7.525, 3.622, 18.096], [7.108, 1.914, 19.874], [0.374, 5.426, 23.592], [9.937, 7.382, 17.976], [8.064, 5.425, 23.643], [4.256, 5.422, 22.115], [3.382, 5.437, 17.834], [5.626, 1.925, 23.587], [4.491, 8.94, 19.951], [2.372, 3.589, 17.838], [8.679, 8.995, 14.356], [5.099, 2.933, 17.763], [8.395, 0.172, 21.834], [0.42, 0.171, 21.644], [5.67, 0.171, 21.633], [8.506, 8.969, 18.224], [9.506, 5.425, 22.119], [6.362, 6.174, 12.285], [0.63, 3.94, 15.87], [9.512, 0.346, 14.022], [7.857, 7.211, 15.002], [0.204, 5.915, 14.476], [2.136, 10.098, 11.78], [8.506, 5.507, 18.101], [2.301, 8.79, 16.315], [1.748, 7.286, 14.955], [8.163, 1.865, 14.519], [0.272, 8.653, 14.625], [3.122, 1.561, 13.174], [8.935, 4.774, 15.987], [4.286, 7.297, 17.946], [5.343, 9.857, 13.464], [10.054, 3.36, 13.873], [7.65, 7.544, 11.282], [1.536, 1.721, 15.407], [7.412, 0.254, 18.058], [8.686, 5.624, 14.202], [0.42, 10.461, 16.056], [2.32, 3.906, 14.388], [6.529, 3.195, 15.339]]}, "notes_on_the_results": {"known_limit": "Where our DFT code holds a lanthanide's 4f shell in the core, it uses pslibrary's PAW files with an added f projector. That projector was set by agreement with VASP, so a repeat in VASP isn't wholly independent. "}, "run_times": ["melt and quench of 2 cells with the learned potential PET-MAD, 64 runs (167 atoms): 2,096 to 4,806 s each on 4 vCPUs (AMD EPYC, Intel Xeon).", "r²SCAN relaxation in our DFT code, 128 runs (167 atoms): 538 to 2,374 s each on 16 vCPUs (AMD EPYC, Intel Xeon).", "HSE06 single point in our DFT code, 4 runs (167 atoms): 766 to 1,958 s each on 16 vCPUs (AMD EPYC, Intel Xeon)."]}